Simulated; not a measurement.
{"formula": "Cu2ZnGeTe4", "space_group": "I-4", "property": "electron–phonon coupling and superconductivity", "method": {"name": "An attempt at harmonic phonons and their coupling to the electrons by linear response in r²SCAN, without spin–orbit coupling", "program": "dft", "known_error": "In our tests, several metals that have been made had an imaginary phonon in PBEsol, and of the 48 that didn't, three had one in r²SCAN."}, "notes": ["The second relaxation and the linear response have no dispersion forces.", "The remaining notes are on the crystal's structure and ground state.", "r²SCAN+rVV10 puts Cu's and Ag's filled d levels too high, so such a compound's gap is typically 0.6 to 1.1 eV too narrow, and can close."], "structure": {"cell": {"a": 5.991, "c": 11.923}, "sites": [["Cu", "2a", 0, 0, 0], ["Cu", "2c", 0, 0.5, 0.25], ["Zn", "2b", 0, 0, 0.5], ["Ge", "2d", 0, 0.5, 0.75], ["Te", "8g", 0.239, 0.2491, 0.1236]], "relaxed_in": "r²SCAN+rVV10", "starting_structure": "a calculated one from the Materials Project"}, "values": {"electron_phonon_coupling_lambda": null, "superconducting_temperature_K": null}, "ground_state": {"method": "r²SCAN+rVV10", "program": "dft", "energy_above_hull_meV_per_atom": 11, "magnetic_order": "none"}, "notes_on_the_results": {"notes": ["No value is given. Its phonons are real at the calculated wavevectors but come out imaginary between them, as they do in a crystal that is nearly unstable, or on a mesh that is too coarse. One such is 0.6i meV, at q = (0.08, 0, 0) in the reciprocal axes of the cell that is given, which may be a real instability or the interpolation's fault. There were 2 runs, in which the phonons' mesh, the k-points and the Fermi surface's mesh stood for supercells of the following widths. At 12, 36 and 96 Å, some phonons came out imaginary between the calculated wavevectors. At 17, 34 and 102 Å, the run couldn't be completed. For the linear response, the crystal was first relaxed again in r²SCAN, where its volume is 1.6% larger."]}, "run_times": {"this_property": ["r²SCAN single point, 3 runs (8 atoms): from 6 s (4×4×4 k-mesh) to 28 s (432 k-points) on 4 vCPUs (AMD EPYC), summing to 51 s.", "r²SCAN relaxation (8 atoms, 200 k-points, 5 steps): 12 s on 16 vCPUs (AMD EPYC).", "r²SCAN DFPT electron–phonon coupling with its ground state, Boltzmann resistivity and Eliashberg equations, stopped early after an imaginary phonon (8 atoms, 243 k-points, 9-point q-mesh): 2.6 h on 60 vCPUs (Intel Xeon).", "r²SCAN DFPT electron–phonon coupling with its ground state, Boltzmann resistivity and Eliashberg equations, stopped by an error (8 atoms, 128 k-points, 16-point q-mesh): 3.8 h on 60 vCPUs (Intel Xeon).", "Together these used 385 vCPU-hours."]}}